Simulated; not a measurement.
{"formula": "Te2O5", "space_group": "P2_1", "property": "point defect", "of": {"defect": "F on O's site", "site": ["O", "2a", 0.1223, 0.3467, 0.4885]}, "method": {"name": "DD-RSH-CAM supercell at one k-point, with the atoms held where r²SCAN left them after a search in PBEsol, and corrected for its size", "program": "VASP 6.6.1, with our DFT code for the band gap and the permittivities, and pydefect 0.10.1 for the correction", "known_error": "Seventeen donors' levels were 0.19 eV from measured ones on average, but the six deeper than 0.1 eV were 0.4 off and the worst 1.7."}, "notes": ["Charges from +1 to −1 were calculated, in a supercell of 56 atoms whose images lie 9.5 Å apart. There, at one mean-value k-point, away from Γ, VASP relaxed eleven defect structures with PBEsol, and then, with r²SCAN, the best at each charge that the defect held. A relaxation stops, often at its first step in the second functional, once it is predicted to gain under 4 meV more in the first or 8 meV in the second, and that gain is counted. One that runs out of steps may have up to 50 meV left. The size correction (after Kumagai and Oba) uses a static permittivity of 8.6 to 18.9 by axis. Of three sites it is on the one that is lowest at a charge of +1, by 0.60 and 0.69 eV in PBEsol. Its other charges were started only there, and on another site its levels may differ. Of the five sites that O has, only three were calculated.", "Only the nearest neighbours are listed, so longer bonds may be left out.", "In our tests on nine oxides of Zn, Cd or main-group metals, DD-RSH-CAM's gap was always wider than the measured one, by 0.7 eV on average. So this gap may be too wide, and levels may lie nearer one edge or both than is given.", "The remaining notes are on the crystal's structure and ground state.", "The gap in r²SCAN is typically 20 to 30% too narrow, by our tests."], "caution": "Some of these results are doubtful; see the notes after them.", "values": {"host_band_gap_eV": 4.28, "stable_charges": [1, -1], "transition_levels": [{"charges": "+1/-1", "above_valence_band_eV": 3.42, "below_conduction_band_eV": 0.85}]}, "structure": {"cell": {"a": 5.411, "b": 4.73, "c": 8.029, "beta": 103.83}, "sites": [["Te", "2a", 0.1378, 0, 0.3785], ["Te", "2a", 0.2562, 0.3866, 0.0106], ["O", "2a", 0.0336, 0.6477, 0.0966], ["O", "2a", 0.1223, 0.3467, 0.4885], ["O", "2a", 0.1676, 0.5798, 0.7932], ["O", "2a", 0.333, 0.2078, 0.2238], ["O", "2a", 0.4692, 0.1464, 0.9085]], "relaxed_in": "r²SCAN", "starting_structure": "a measured one from the Crystallography Open Database"}, "ground_state": {"method": "r²SCAN", "program": "our DFT code", "energy_above_hull_meV_per_atom": 0, "magnetic_order": "none"}, "notes_on_the_results": {"notes": ["VASP then ran DD-RSH-CAM on two of the defect's structures and on the perfect cell, with the atoms held. Those are the states that were stable in r²SCAN or might become so, and the hybrid hasn't tested any other charge. The valence-band top is the perfect cell's highest level, moved by r²SCAN's step from its k-point to the true top, and the gap of 4.3 eV is DD-RSH-CAM's by our DFT code. These values leave out spin–orbit coupling, which hardly changes the ground state's gap. DD-RSH-CAM's share of exact exchange falls from 100% at short range to 23% at long range, which is the inverse of the crystal's electronic permittivity, and is half way between at 0.4 Å.", "As the Fermi level rises through the gap, the defect's charge goes from +1 to −1. (+1/−1) lies 3.42 eV above the valence-band top and 0.85 eV below the conduction-band bottom. It takes more than one electron at once (negative U), and there the charge 0 lies 0.76 eV higher by a hydrogen-like estimate.", "Counting from the valence-band top, the study from r²SCAN's energies, in HSE06's gap of 3.2 eV, has (+1/−1) at 2.60 eV. That puts (+1/−1) 0.56 eV below HSE06's conduction-band bottom.", "At a charge of +1, it has 1 Te at 1.97 Å, where O had 2 Te at 1.87 to 2.09 Å, and lies 0.3 Å off the site. At a charge of −1, it has 1 Te at 1.94 Å, where O had 2 Te at 1.87 to 2.09 Å, and lies 0.6 Å off the site, and one O atom has moved 0.7 Å off its site.", "At a charge of −1, DD-RSH-CAM leaves a force of 1.5 eV/Å, net of any in the perfect cell, on an atom, so that state might gain up to some tenths of an eV by relaxing."]}, "run_times": {"this_property": ["Our DFT code, r²SCAN DFPT permittivity and Born charges with their ground state (14 atoms, 80 k-points, 80-point k-mesh for the density and further k-points of its own for the field's response): 22 s on 16 vCPUs (Intel Xeon).", "Our DFT code, RPA@r²SCAN dielectric matrix at one q-point with its ground state (14 atoms, 4 k-points, 832 empty bands, 150 eV screening cutoff): 43 s on 16 vCPUs (Intel Xeon).", "Our DFT code, DD-RSH-CAM single point (14 atoms, 48 k-points): 55 s on 16 vCPUs (AMD EPYC).", "Our DFT code, DD-RSH-CAM's screened stand-in single point with band energies (14 atoms, 48 k-points, bands at 2 k-points): 85 s on 16 vCPUs (AMD EPYC).", "Our DFT code, r²SCAN single point (14 atoms, 48 k-points): 6 s on 4 vCPUs (AMD EPYC).", "Our DFT code, HSE06 single point with band energies (14 atoms, 48 k-points, bands at 2 k-points): 53 s on 16 vCPUs (AMD EPYC).", "Our DFT code, r²SCAN single point with band energies (14 atoms, 90 k-points, bands at 4 k-points): 9 s on 4 vCPUs (AMD EPYC).", "Our DFT code, r²SCAN DFPT Γ-point phonons, permittivity and Born charges with their ground state (14 atoms, 80 k-points, 80-point k-mesh for the density and further k-points of its own for the field's response): 26 s on 16 vCPUs (AMD EPYC).", "pydefect, finite-size charge corrections, 12 runs: 2 to 3 s each on 4 vCPUs, summing to 25 s.", "Its runs, timed or not, include those on the perfect crystal, and the semilocal search for the defect's structures."]}}